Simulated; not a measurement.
{"formula": "CeTeCl", "space_group": "Pnma", "property": "effective masses", "method": {"name": "r²SCAN+rVV10 without spin–orbit coupling or phonons, as the bare bands' conductivity masses, averaged over each edge's carriers at 300 K", "program": "The DFT code and BoltzTraP2 26.3.1"}, "notes": ["A carrier's mass is the harmonic mean over directions.", "The distance to the next band is the least at one k-point, among the states within 0.1 eV of the edge.", "The masses are averaged over magnetic domains.", "Spin–orbit coupling on its heavy atoms can change the masses markedly.", "The moments are held in their order, which a real crystal may have lost at 300 K. Another order, even of nearly the same energy, can halve or double a heavy mass.", "Values are capped at 50 mₑ. A heavier mass is only rough, and the interpolation's noise can make it far too light.", "The remaining notes are on the crystal's structure and ground state.", "r²SCAN leaves the 4f electron of trivalent Ce at the Fermi level, which can make an insulator a metal. A partly filled 4f shell has several states in r²SCAN, and a calculation can end in one that is up to 0.1 eV per atom above the lowest.", "With spin–orbit coupling a gap in r²SCAN+rVV10 is usually too narrow, so it needn't be nearer the real one than the gap without.", "r²SCAN+rVV10 can choose the wrong magnetic order, or give one to a crystal that really has none."], "caution": "Some of these results are doubtful; see the notes after them.", "structure": {"cell": {"a": 7.911, "b": 4.468, "c": 9.347}, "sites": [["Ce", "4c", 0.238, 0.25, 0.1316], ["Te", "4c", 0.4626, 0.25, 0.8318], ["Cl", "4c", 0.3645, 0.25, 0.4408]], "relaxed_in": "r²SCAN+rVV10", "starting_structure": "a calculated one from the Materials Project"}, "values": {"electron_mass_mₑ": "over 50", "electron_masses_by_direction_mₑ": {"along a": "over 50", "along b": "over 50", "along c": "over 50"}, "electron_density_of_states_mass_mₑ": 37, "effective_density_of_conduction_states_at_300_K_per_cm3": 5.7e+21, "distance_to_the_next_conduction_band_of_its_spin_eV": 0.0, "hole_mass_mₑ": 28, "hole_masses_by_direction_mₑ": {"along b": 18, "along a": 25, "along c": "over 50"}, "hole_density_of_states_mass_mₑ": 11, "effective_density_of_valence_states_at_300_K_per_cm3": 9.1e+20, "distance_to_the_next_valence_band_of_its_spin_eV": 0.0}, "ground_state": {"method": "r²SCAN+rVV10", "program": "dft", "energy_above_hull_meV_per_atom": 0, "magnetic_order": "antiferromagnetic", "kind_of_order_is_decided_in_this_method": false}, "notes_on_the_results": {"notes": ["Electrons: 110 mₑ along a, 130 along b and 170 along c, with a harmonic mean of 130. Their density-of-states mass, with all bands and valleys, is 37.2 mₑ. At the edge's own wavevector, the next band of its spin lies 0.01 eV higher. Among the states within 0.1 eV of the edge, that vertical distance falls to zero.", "Holes: 18.2 mₑ along b, 25.3 along a and 69 along c, with a harmonic mean of 27.5. Their density-of-states mass, with all bands and valleys, is 10.9 mₑ. At the edge's own wavevector, the next band of its spin lies 0.04 eV lower. Among the states within 0.1 eV of the edge, that vertical distance falls to zero.", "The conduction band may be cerium's 4f, which r²SCAN misplaces.", "The magnetic cell is twice as large as the crystal's primitive cell. That folds the bands, so the next band can be the same one, brought from another wavevector.", "The interpolation failed our checks on a uniform k-mesh of 90 points, so these masses are from one of 250, with any finer points near the band edges.", "The remaining notes are on the crystal's structure and ground state.", "The magnetic order is undecided, since the states that were compared may fill their orbitals differently.", "The ground state's band edges weren't searched for again with spin–orbit coupling, so its gap with that may be too wide.", "Beside the open 4f shell of trivalent Ce, the gap in r²SCAN+rVV10 usually opens at the 4f levels, and one of this size was typically a third of HSE06's in our tests."], "on_the_method": {"known_error": "We have no test on magnets or on bands as narrow as its electrons' and holes', whose masses depend strongly on the functional, and whose real carriers often hop as small polarons."}}, "run_times": {"this_property": ["r²SCAN+rVV10 single point with band energies, 12 runs (24 atoms, 60 k-points, spin-polarised): from 14 min (bands at 14 k-points) to 27 min (bands at 392 k-points) on 16 vCPUs (AMD EPYC), summing to 4.6 h.", "BoltzTraP2, band interpolation and Boltzmann transport (24 atoms, 40 bands, 251 irreducible k-points): 27 s on 4 vCPUs (AMD EPYC).", "BoltzTraP2, band interpolation and Boltzmann transport (24 atoms, 40 bands, 1,046 irreducible k-points): 92 s on 32 vCPUs (AMD EPYC).", "Together these used 75 vCPU-hours."]}}